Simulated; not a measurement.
{"material": "amorphous Ta₃₁Ge₃₀Si₂₄Nb₁₅ oxide", "nominal_atomic_percent": {"Ge": 9.29, "Nb": 4.64, "O": 69.04, "Si": 7.43, "Ta": 9.6}, "how_its_cells_were_made": "The learned potential PET-MAD-S 1.6 cooled 6 melts of about 98 atoms (starting temperature 4100 to 4500 K) at 91 to 99 K/ps, with its pressure corrected to DFT's, to 45% of their starting temperature, and then to 300 K in a few ps. VASP, in r²SCAN+rVV10 without spin, then relaxed each glass's atoms and volume at 0 K. Springs kept the hot anions from pairing. So fast a quench leaves more disorder than a real glass has, and the composition may really crystallise or unmix.", "cell": "Number 5 of 6. One cell's values scatter about the glass's.", "atoms_in_the_cell": {"Ge": 9, "Nb": 5, "O": 69, "Si": 8, "Ta": 9}, "structure": {"method": "A learned potential's quench, last relaxed in r²SCAN+rVV10 by our DFT code.", "cubic_cell_side_angstrom": 11.503, "positions_angstrom": {"Ge": [[4.88, 0.67, 4.02], [3.97, 1.62, 8.5], [2.22, 3.18, 2.91], [0.12, 9.52, 9.3], [1.07, 6.01, 2.18], [5.17, 3.72, 3.07], [0.71, 10.04, 0.94], [7.95, 0.76, 4.42], [2.65, 7.56, 4.49]], "Nb": [[6.65, 0.5, 10.09], [2.01, 1.65, 11.4], [9.05, 10.8, 7.44], [5.78, 4.58, 8.07], [2.0, 0.87, 5.49]], "O": [[2.35, 6.38, 3.28], [7.86, 0.13, 8.61], [2.58, 5.01, 10.44], [2.78, 2.31, 1.5], [7.36, 3.19, 8.59], [11.25, 7.88, 8.8], [7.9, 3.04, 1.09], [8.69, 7.84, 9.17], [3.94, 1.1, 5.42], [10.36, 10.63, 8.92], [3.35, 1.89, 10.16], [8.83, 0.34, 5.87], [0.95, 3.62, 8.72], [4.48, 5.93, 7.86], [6.39, 11.48, 4.57], [3.79, 9.53, 10.14], [4.22, 7.05, 11.33], [2.27, 7.49, 9.7], [8.05, 9.33, 7.12], [9.05, 5.74, 4.4], [5.68, 4.6, 10.02], [8.43, 7.2, 2.38], [5.48, 2.0, 3.06], [6.5, 4.64, 3.66], [9.1, 3.83, 6.48], [0.42, 1.29, 6.42], [3.57, 3.93, 3.74], [10.97, 6.49, 2.58], [1.12, 8.1, 5.1], [10.58, 10.31, 1.49], [4.33, 9.35, 1.35], [1.76, 9.44, 2.25], [8.07, 2.5, 4.32], [1.67, 10.64, 5.15], [9.44, 7.06, 0.02], [6.5, 4.32, 6.24], [6.14, 2.1, 10.94], [0.98, 4.26, 2.35], [3.67, 8.83, 3.88], [10.18, 1.9, 8.17], [4.55, 3.11, 7.88], [1.59, 1.98, 4.01], [10.06, 8.33, 4.17], [3.75, 11.28, 3.01], [3.57, 6.71, 5.64], [0.02, 5.52, 10.42], [2.49, 1.27, 7.6], [0.88, 3.16, 11.28], [1.66, 11.47, 0.64], [7.15, 5.98, 8.12], [5.02, 4.13, 1.35], [5.22, 0.48, 8.75], [6.87, 8.05, 0.46], [0.8, 0.93, 9.86], [10.54, 1.41, 1.67], [10.69, 9.89, 6.48], [5.96, 8.33, 9.42], [9.6, 5.32, 8.69], [5.86, 7.8, 6.59], [1.68, 6.71, 0.71], [11.03, 11.15, 3.84], [0.4, 9.15, 11.01], [7.4, 5.52, 0.48], [3.56, 8.46, 7.62], [1.67, 9.88, 8.61], [8.44, 0.72, 11.13], [9.65, 3.2, 10.37], [6.11, 10.58, 11.05], [8.64, 0.13, 2.93]], "Si": [[10.2, 0.03, 2.51], [3.38, 9.75, 2.58], [4.38, 7.26, 6.91], [2.87, 8.84, 9.02], [8.02, 6.99, 0.83], [1.1, 4.38, 10.21], [9.63, 6.93, 3.42], [2.72, 6.56, 10.95]], "Ta": [[10.13, 6.75, 9.78], [6.38, 3.96, 0.11], [7.91, 4.26, 5.01], [9.12, 3.51, 8.35], [5.2, 8.75, 11.27], [7.11, 7.85, 8.12], [0.57, 1.83, 8.28], [11.4, 9.54, 4.87], [9.3, 2.14, 0.33]]}}, "density": {"method": "The volume that VASP's r²SCAN+rVV10 gave after the learned potential's quench.", "known_error": "It was 4% from the measured density (root mean square) in 45 oxide glasses and dense films.", "g_per_cm3": 4.45}, "thermal_conductivity": {"method": "Calculated by the harmonic theory of Allen and Feldman, in r²SCAN+rVV10 without spin, by our plane-wave PAW DFT code. That relaxed the cell's atoms again at its volume, to 0.003 eV/Å, and found its force constants by perturbation theory, at 500 eV and Γ. They were interpolated to 4×4×4 wavevectors, with the long-ranged forces of the Born charges. A mode's diffusivity sums its couplings to the others by the heat flux, and we gave that sum's delta function a Gaussian's standard deviation of 1.2 meV, which is four spacings of the lower half of the modes. The modes have Bose–Einstein statistics, and the structure is frozen at every temperature. Anharmonicity, the long free paths of sound waves, any electrons' heat and a film's interfaces are left out.", "known_error": "It usually reads low, and it failed its check on films. For about 55 bulk oxide glasses at room temperature, it gave a median 0.8 of the measured value, and 0.65 to 1.1 for eight in ten. About a quarter of those were measured as diffusivities, which we multiplied by our own heat capacities. For 19 oxide and nitride films the median was 0.8 too, but that range was 0.5 to 1.6, and it predicted the changes between one laboratory's films no better than assuming none. In–Zn and In–Ga–Zn oxides read 0.45 to 0.75, and no oxide of Hf or Zr could be checked. Other temperatures are nearly unchecked, and the cold values can be much lower still, as Si₃N₄'s was at 100 K.", "at_300_k_w_per_m_k": 0.612, "along_x_y_and_z_at_300_k_w_per_m_k": [0.613, 0.6, 0.625], "by_temperature_w_per_m_k": {"100 K": 0.36, "150 K": 0.462, "200 K": 0.528, "250 K": 0.576, "300 K": 0.612, "400 K": 0.664, "500 K": 0.696, "600 K": 0.717}}, "dielectric_response": {"method": "Perturbation theory in r²SCAN+rVV10 by our DFT code, on a shifted 2×2×2 mesh, with the ions' part from the harmonic modes at Γ. One soft mode can dominate that part in a cell.", "known_error": "These weren't themselves checked against measurements. In 356 oxide cells both constants were a median 2% above those of a method in VASP, whose static constant erred by about 25% against measured oxides. That one was 1.6 to 1.8 times too high for five of nine films with much La or Zr, and only 0.4 to 0.6 of the four highest measured constants, those of Nb₂O₅, SrTa₂O₆, LaLuO₃ and a bismuth borate.", "electronic_dielectric_constant": 3.15, "static_dielectric_constant": 9.18, "mean_born_charges_e": {"Ge": 3.73, "Nb": 5.66, "O": -2.03, "Si": 3.71, "Ta": 5.42}}, "run_times": ["r²SCAN+rVV10 relaxation, perturbation theory with a field and Allen–Feldman sums in our DFT code (100 atoms): 575 s on 16 vCPUs (AMD EPYC)."]}